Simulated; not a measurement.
{"conductor": "HfN (rock salt)", "boundary": "Σ43 (335)[1-10] symmetric tilt boundary", "disorientation_deg": 60.8, "series": ["The resistance of grain boundaries in HfN (rock salt): symmetric tilt about [1-10]", "The resistance of the Σ43 (335)[1-10] symmetric tilt boundary in cubic conductors"], "method": "Landauer transmission at zero bias between two semi-infinite perfect crystals, from plane-wave PAW DFT in our DFT code, in r²SCAN, PBEsol, LAK (the meta-GGA of Lebeda, Aschebrock and Kümmel) and PBEsol+SOC (with spin–orbit coupling), all on one structure. The junction's potential comes from a slab of 140 atoms, with about 15 Å or more of each crystal, k-points that span 57 Å or more, Fermi–Dirac occupations at 300 K and no search for lower electronic states. Each crystal's potential comes from a bulk run of its own. The plane waves fade out smoothly around 510 eV in r²SCAN, 480 eV in PBEsol, 570 eV in LAK and 480 eV in PBEsol+SOC. The conductance per area, G, is averaged over the electrons' energies at 300 K, with the atoms at rest, and is summed over 343 inequivalent k-points in r²SCAN, on a fixed mesh of 36×36. With G₁ and G₂ the perfect crystals' ballistic conductances, the specific resistance is 1/G − (1/G₁ + 1/G₂)/2, a formula that takes the arriving electrons' directions to be randomised. 1 fΩ m² is 10⁻¹⁵ Ω m². In r²SCAN, PBEsol, LAK and PBEsol+SOC we left out the program's second self-consistent run, at 300 K and on refined k-points.", "structure_found_by": "The clean boundary is flat, ordered and at 0 K. 1,042 trials on interatomic potentials, ranked by the learned potential PET-MAD, proposed its forms, at the crystal's own composition. r²SCAN relaxed the best in a periodic bicrystal, whose boundaries are about 13 Å apart, and this is the lowest that ended soundly, or the simplest that ties with it. It was then set between two perfect crystals at r²SCAN's lattice, which were held at the offset of that bicrystal's grains, and r²SCAN relaxed the 19 Å between them again, in a slab with about 7 Å or more of each.", "tests": "On 15 ordered grain boundaries in 11 conductors, 25 Å of each crystal in the slab changed the resistance by at most 0.5%. Relaxing a region about 10 Å thicker around each of those boundaries changed its resistance by at most 2%. As a second code, SIESTA with TBtrans repeated 200 of our smaller ordered boundaries in PBEsol, on the same structures and by the same formula. Of those, 95 had a guest, and 183 were drawn at random. It gave no result on 2 more. Our DFT code's whole resistance differed from SIESTA's by a median 1.3%, and by at most 20%.", "lab_check": "We found no usable measurement of the resistance of a boundary or fault in such a compound. On elemental metals' clean boundaries this method missed its lab check, as in earlier studies, since real polycrystals resisted up to several times as much.", "doubts": ["Some of these results are doubtful; see the notes after them."], "results": {"r²SCAN": {"specific_resistance_fOhm_m2": 2.57, "conductance_per_fOhm_m2": 0.2918, "perfect_crystal's_ballistic_conductance_per_fOhm_m2": 1.17, "percent_of_channels_reflected": 75.0, "change_in_the_resistance_on_every_other_k_point_percent": 0.0}, "PBEsol": {"specific_resistance_fOhm_m2": 2.29, "conductance_per_fOhm_m2": 0.3183, "perfect_crystal's_ballistic_conductance_per_fOhm_m2": 1.18, "percent_of_channels_reflected": 73.0, "change_in_the_resistance_on_every_other_k_point_percent": 0.2}, "LAK": {"specific_resistance_fOhm_m2": 2.75, "conductance_per_fOhm_m2": 0.2768, "perfect_crystal's_ballistic_conductance_per_fOhm_m2": 1.16, "percent_of_channels_reflected": 76.1, "change_in_the_resistance_on_every_other_k_point_percent": 0.0}, "PBEsol+SOC": {"specific_resistance_fOhm_m2": 2.3, "conductance_per_fOhm_m2": 0.3155, "perfect_crystal's_ballistic_conductance_per_fOhm_m2": 1.15, "percent_of_channels_reflected": 72.6, "change_in_the_resistance_on_every_other_k_point_percent": 0.1}}, "range_across_methods_as_percent_of_their_mean": 18.5, "resistivity_that_one_such_boundary_across_a_line_every_10_nm_would_add_uOhm_cm": {"r²SCAN": 25.7, "PBEsol": 22.9, "LAK": 27.5, "PBEsol+SOC": 23.0}, "copper_calculated_likewise": {"boundary": "Σ5 (210)[001] symmetric tilt boundary", "specific_resistance_fOhm_m2": {"r²SCAN": 0.142, "PBEsol": 0.14, "LAK": 0.146}, "this_boundary's_over_that": {"r²SCAN": 18, "PBEsol": 16, "LAK": 19}}, "the_boundary": {"about": "In r²SCAN, for the clean boundary in the periodic bicrystal. A bond joins unlike atoms within 2.83 Å. An atom is disturbed if its neighbours lie, as a root mean square, over a tenth of the shortest bond from their places in either grain.", "lattice_constants_A": [4.525, 4.525, 4.525], "energy_J_m2": 1.84, "excess_volume_A3_per_A2": 0.76, "repeat's_area_A2": 33.6, "the_boundary's_plane_is": "no mirror or glide plane", "disturbed_atoms_per_nm2": 47.7, "net_bonds_missing_per_nm2": 20.9, "shortest_distances_A": {"bicrystal": {"Hf–Hf": 3.01, "Hf–N": 2.07, "N–N": 2.88}, "bulk": {"Hf–Hf": 3.2, "Hf–N": 2.26, "N–N": 3.2}}}, "its_electrons": {"method": "r²SCAN", "percent_reflected_at_0.15_eV_below_the_Fermi_level_at_it_and_0.15_eV_above": [76, 75, 73]}, "structure": {"repeat_in_the_plane_A": [[3.1999, 0.0, 0.0], [-1.5999, 10.4915, 0.0]], "lower_crystal": {"fills_the_heights_below_A": 3.501, "vectors_A": [[-3.1999, 0.0, 0.0], [-1.5999, -10.4915, 0.0], [-1.5999, -2.6839, 0.6901]], "atoms_A": [["Hf", 1.6, 5.568, 6.434], ["N", 1.6, 6.544, 10.229]]}, "atoms_between_A": [["Hf", 0.0, 5.808, 3.663], ["N", 0.0, 9.723, 4.001], ["Hf", 1.6, 3.122, 4.35], ["N", 1.6, 7.034, 4.704], ["Hf", 0.0, 0.436, 5.071], ["N", 0.0, 4.347, 5.393], ["Hf", 0.0, 8.273, 5.737], ["N", 1.6, 1.659, 6.091], ["Hf", 1.6, 5.581, 6.424], ["N", 1.6, 9.461, 6.817], ["Hf", 0.0, 2.867, 7.102], ["N", 0.0, 6.819, 7.436], ["Hf", 1.6, 0.195, 7.825], ["N", 1.6, 4.085, 8.119], ["Hf", 1.6, 7.987, 8.519], ["N", 0.0, 1.363, 8.884], ["Hf", 0.0, 5.326, 9.111], ["N", 0.0, 9.219, 9.606], ["Hf", 1.6, 2.63, 9.888], ["N", 1.6, 6.522, 10.224], ["N", 0.0, 3.849, 10.753], ["Hf", 1.6, 10.379, 10.787], ["Hf", 0.0, 7.716, 11.459], ["N", 1.6, 1.119, 11.471], ["Hf", 1.6, 4.962, 11.79], ["N", 1.6, 8.813, 12.175], ["N", 0.0, 6.176, 12.972], ["Hf", 1.6, 1.739, 13.442], ["Hf", 0.0, 4.363, 14.298], ["Hf", 1.6, 7.034, 14.447], ["N", 0.0, 0.555, 14.495], ["N", 1.6, 3.148, 15.288], ["Hf", 0.0, 9.792, 15.383], ["N", 0.0, 5.933, 15.844], ["Hf", 0.0, 1.987, 16.225], ["N", 1.6, 8.572, 16.434], ["Hf", 1.6, 4.688, 16.873], ["N", 1.6, 0.697, 17.156], ["Hf", 0.0, 7.389, 17.445], ["N", 0.0, 3.481, 17.935], ["Hf", 1.6, 10.038, 18.243], ["N", 1.6, 6.174, 18.547], ["Hf", 1.6, 2.21, 18.956], ["N", 0.0, 8.8, 19.229], ["Hf", 0.0, 4.941, 19.634], ["N", 0.0, 1.012, 19.977], ["Hf", 1.6, 7.61, 20.292], ["N", 1.6, 3.697, 20.644], ["Hf", 0.0, 10.279, 20.966], ["N", 0.0, 6.403, 21.341], ["Hf", 0.0, 2.483, 21.687], ["N", 1.6, 9.075, 22.032], ["Hf", 1.6, 5.17, 22.368], ["N", 1.6, 1.249, 22.708]], "upper_crystal": {"fills_the_heights_above_A": 22.89, "vectors_A": [[3.1999, 0.0, 0.0], [1.5999, 10.4915, 0.0], [1.5999, 2.6839, 0.6901]], "atoms_A": [["Hf", 0.0, 4.924, 19.612], ["N", 0.0, 3.948, 23.407]]}}, "notes_on_the_results": {"doubts": ["In the transmission's longer slab r²SCAN leaves a force of 0.12 eV/Å on a relaxed atom."]}, "run_times": ["r²SCAN relaxation between two leads, in our DFT code (94 atoms): 302 s on 32 vCPUs (AMD EPYC 9755).", "r²SCAN transmission in our DFT code (140 atoms): 100 s on one H100.", "PBEsol transmission in our DFT code (140 atoms): 87 s on one H100.", "LAK transmission in our DFT code (140 atoms): 117 s on one H100.", "PBEsol+SOC transmission in our DFT code (140 atoms): 853 s on one H100."]}